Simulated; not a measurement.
{"formula": "LaPd2Al2", "space_group": "P4/nmm", "property": "electric field gradients and quadrupole couplings", "method": {"name": "r²SCAN", "program": "dft", "known_error": "In our tests on 74 crystals, 83 quadrupole couplings of various elements lay typically 10% from the measured ones, and within 25% four times in five, though small ones can be far off."}, "notes": ["The gradients are for atoms at rest. Vzz is the tensor's principal value of largest size. A coupling is the size of eQVzz/h, for the isotope's tabulated quadrupole moment Q (Stone, IAEA, INDC(NDS)-0833, 2021). A site's number counts its element's sites in the structure's order."], "caution": "Some of these results are doubtful; see the notes after them.", "structure": {"origin_choice": 2, "cell": {"a": 4.424, "c": 10.079}, "sites": [["La", "2c", 0.25, 0.25, 0.2478], ["Pd", "2a", 0.75, 0.25, 0], ["Pd", "2c", 0.25, 0.25, 0.6295], ["Al", "2b", 0.75, 0.25, 0.5], ["Al", "2c", 0.25, 0.25, 0.8795]], "relaxed_in": "r²SCAN", "starting_structure": "a calculated one from the Materials Project"}, "values": {"sites": {"La": {"Vzz_1e21_V_per_m2": 4.0, "asymmetry": 0.0, "isotope": "139La", "quadrupole_coupling_size_MHz": 19.9, "highest_NQR_line_MHz": 4.27}, "Pd1": {"Vzz_1e21_V_per_m2": null}, "Pd2": {"Vzz_1e21_V_per_m2": null}, "Al1": {"Vzz_1e21_V_per_m2": -0.15, "asymmetry": 0.0, "Vzz_axis": "along c", "isotope": "27Al", "quadrupole_coupling_size_MHz": 0.518, "highest_NQR_line_MHz": 0.155}, "Al2": {"Vzz_1e21_V_per_m2": -0.69, "asymmetry": 0.0, "Vzz_axis": "along c (towards a neighbouring Pd)", "isotope": "27Al", "quadrupole_coupling_size_MHz": 2.45, "highest_NQR_line_MHz": 0.736}}}, "ground_state": {"method": "r²SCAN", "program": "dft", "energy_above_hull_meV_per_atom": 0, "magnetic_order": "none"}, "notes_on_the_results": {"notes": ["In 10²¹ V/m², Vzz comes out as +7.23 (asymmetry 0.00) at Pd1 and +0.17 (asymmetry 0.00) at Pd2. That isn't given as a value, since it's what is left of large parts that cancel, on which our codes have disagreed.", "By Löwdin's projections, Al1's p orbital along the axis of Vzz holds 0.75 electrons, and the two across it 0.73 each on average; Al2's p orbital along the axis of Vzz holds 0.77 electrons, and the two across it 0.73 each on average. These counts move charge from anions to cations, so they compare only between sites with like neighbours, and to about 0.03 electron. So small an imbalance says little about the gradient.", "At La, a coarser mesh of k-points may change the gradient by up to a quarter, or by 0.04 × 10²¹ V/m² where it is small."]}, "run_times": {"this_property": ["r²SCAN single point with electric field gradients, 2 runs (10 atoms): 7 s (2,028 k-points) and 12 s (968 k-points) on 16 vCPUs (AMD EPYC).", "r²SCAN single point (10 atoms, 432 k-points): 21 s on 4 vCPUs (Intel Xeon).", "Together these used 6.5 vCPU-minutes."]}}